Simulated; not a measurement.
{"formula": "Sr2Ag2TeSeF2", "space_group": "P4mm", "property": "second-order optical susceptibility", "method": {"name": "r²SCAN perturbation theory to third order, for the electrons at low frequency with the ions held", "program": "The DFT code, with our own scripts for the figures over directions", "known_error": "In our tests on 17 crystals with gaps over 1.5 eV in r²SCAN, a main entry was typically 15% from the one measured with infrared light and at worst 3 times it, in NaNO₂, and small entries were far rougher."}, "notes": ["The response has local fields but no excitons, and keeps r²SCAN's own gap, which is about 1.5 eV on its k-mesh, though a mesh can miss the band edges.", "d is half of χ⁽²⁾, in Voigt's notation with x, y and z along a, b and c. Symmetry, and Kleinman's at low frequency, gives the entries that aren't listed, and all change sign in the inverted crystal.", "A powder's d is Kurtz and Perry's root mean square over orientations, which ignores phase matching. The largest d is a size, without its sign.", "The values leave out spin–orbit coupling.", "The remaining notes are on the crystal's structure and ground state.", "r²SCAN puts Cu's and Ag's filled d levels too high, so such a compound's gap is typically 0.6 to 1.1 eV too narrow, and can close.", "With spin–orbit coupling a gap in r²SCAN is usually too narrow, so it needn't be nearer the real one than the gap without."], "values": {"powder_d_pm_per_V": 3.11, "largest_d_with_pump_and_harmonic_polarised_alike_pm_per_V": 3.72, "light_polarised_for_that_d": "at θ = 45° from z, at any φ", "d_pm_per_V": {"d31": 2.71, "d33": 2.37}, "refractive_indices_for_light_polarised": {"across c": 2.414, "along c": 2.135}, "miller_ratio_pm_per_V": 0.036}, "structure": {"cell": {"a": 4.245, "c": 9.521}, "sites": [["Ag", "2c", 0.5, 0, 0], ["Sr", "1a", 0, 0, 0.3356], ["Sr", "1b", 0.5, 0.5, 0.6172], ["Te", "1a", 0, 0, 0.794], ["Se", "1b", 0.5, 0.5, 0.1902], ["F", "2c", 0.5, 0, 0.4791]], "relaxed_in": "r²SCAN", "starting_structure": "a calculated one from the Open Quantum Materials Database"}, "ground_state": {"method": "r²SCAN", "program": "dft", "energy_above_hull_meV_per_atom": 17, "magnetic_order": "none"}, "notes_on_the_results": {"notes": ["Miller's ratio is the powder's d over the cube of the mean linear susceptibility. The run bounds its own numerical error at 0.01 pm/V in an entry of d."]}, "run_times": {"this_property": ["r²SCAN DFPT Raman tensors and χ⁽²⁾ with their ground state (8 atoms, 108 k-points, 324-point k-mesh for the density and further k-points of its own for the field's response): 4.5 min on 16 vCPUs (Intel Xeon)."]}}